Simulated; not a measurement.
{"formula": "MgZr5N6", "space_group": "C2/m", "property": "orbital make-up of the electronic states", "method": {"name": "r²SCAN, with Löwdin's projections of the states", "program": "our DFT code", "known_error": "In our tests on 61 crystals, our DFT code and VASP agreed within 0.05 eV on a centre and 1 point on a share nine times in ten, but another choice of orbitals often changes a share by 10 to 60% of itself, and typically moves a centre by 0.1 eV, or by 0.3 for an early metal's d and 0.7 for a metal's p."}, "notes": ["Our DFT code projects the states on free atoms' orbitals, made orthogonal by Löwdin's method, and our own script averages over energy, so counts and shares are approximate.", "A shell's centre is the mean energy of the middle 80% of its filled states, over all its element's atoms, and its marks are the means around their 10% and 90% points. Its count includes its share of the bonds, so a formally empty shell has one too.", "What a shell has below the lowest energy that is counted, as in the 2s bands of N, O and F, is left out, so its count can be short.", "Energies are from the Fermi level, and states are counted down to −12 eV. A shell may have gaps between its marks, so its centre is a mean and needn't be a level. Weight in a distant band can pull a mark far out, and the centre too.", "Densities of states are of both spins, and are converged to about 5%, except beside narrow peaks and in dips. Those at the Fermi level are averaged over about 0.1 eV, so beside a steep edge they take in its tail.", "The rest of the states lies in shells that aren't named, such as most elements' outer s, or in no orbital, as between the atoms. Most metals' empty p shells aren't projected on, so their neighbours' counts and shares take in part of that weight."], "values": {"filled_shells": {"Zr 4d": {"electrons_per_atom": 2.4, "centre_eV": -4.24, "lower_mark_eV": -6.5, "upper_mark_eV": -0.5}, "N 2p": {"electrons_per_atom": 4.2, "centre_eV": -4.87, "lower_mark_eV": -6.5, "upper_mark_eV": -3.3}}, "states_at_the_fermi_level_per_eV_per_atom": 0.26, "mean_states_per_eV_per_atom_in_ranges_from_the_fermi_level": {"−1.5 to 0 eV": 0.19, "−0.3 to 0 eV": 0.26, "0 to 0.3 eV": 0.25, "0 to 1.5 eV": 0.31}, "shares_at_the_fermi_level_percent": {"Zr 4d": 77, "N 2p": 19, "the rest": 3}, "states_at_the_fermi_level_per_eV_per_atom_of_its_element": {"Zr 4d": 0.48, "N 2p": 0.1}}, "structure": {"cell": {"a": 5.576, "b": 9.67, "c": 5.575, "beta": 109.55}, "sites": [["Mg", "2a", 0, 0, 0], ["Zr", "2d", 0, 0.5, 0.5], ["Zr", "4g", 0, 0.3342, 0], ["Zr", "4h", 0, 0.1628, 0.5], ["N", "4i", 0.2463, 0, 0.7557], ["N", "8j", 0.2479, 0.1648, 0.2499]], "relaxed_in": "r²SCAN", "starting_structure": "a calculated one from the Alexandria database"}, "ground_state": {"method": "r²SCAN", "program": "our DFT code", "energy_above_hull_meV_per_atom": 17, "magnetic_order": "none"}, "notes_on_the_results": {"notes": ["Within 1.5 eV of the Fermi level the density of states, per eV and atom and averaged over about 0.1 eV, is highest (0.45) at +1.20 eV. Within 1.5 eV of the Fermi level it is lowest (0.095) at the lower end of that range."]}, "run_times": {"this_property": ["Our DFT code, r²SCAN single point with density of states (12 atoms, 448 k-points, 2,548-point k-mesh for the density of states): 36 s on 16 vCPUs (AMD EPYC)."]}}